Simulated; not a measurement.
{"material": "amorphous Ge₄₃Se₃₆Te₂₁", "nominal_atomic_percent": {"Ge": 43.0, "Se": 36.0, "Te": 21.0}, "how_its_cells_were_made": "A learned potential (a NEP) cooled 6 melts of about 100 atoms (starting temperature 1200 K) at 0.7 K/ps, under 0.3 GPa, and another, PET-MAD, annealed them. VASP, in r²SCAN+rVV10 without spin, then relaxed each glass's atoms and volume at 0 K. The melts were cooled under a load, which was chosen to bring six trial glasses near their measured densities. So fast a quench leaves more disorder than a real glass has, and the composition may really crystallise or unmix.", "cell": "Number 6 of 6. One cell's values scatter about the glass's.", "atoms_in_the_cell": {"Ge": 43, "Se": 36, "Te": 21}, "structure": {"method": "A learned potential's quench, last relaxed in r²SCAN+rVV10 by our DFT code.", "cubic_cell_side_angstrom": 14.291, "positions_angstrom": {"Ge": [[2.38, 4.59, 4.87], [8.89, 8.02, 11.72], [13.22, 0.37, 9.48], [4.44, 12.98, 6.49], [2.69, 10.86, 1.09], [12.63, 0.4, 6.12], [4.23, 2.83, 5.11], [1.04, 8.96, 13.52], [11.96, 7.8, 12.97], [3.51, 4.9, 11.26], [2.24, 4.07, 0.59], [6.4, 9.33, 9.53], [1.13, 1.17, 12.32], [12.2, 7.14, 5.25], [1.3, 2.67, 9.22], [7.45, 4.47, 12.22], [13.06, 10.33, 6.33], [5.72, 3.23, 13.6], [6.91, 5.2, 9.88], [7.45, 11.8, 12.82], [10.35, 7.17, 1.83], [8.91, 0.81, 12.38], [13.72, 9.06, 10.03], [3.73, 7.32, 2.92], [6.56, 3.88, 7.71], [0.19, 13.92, 2.01], [9.16, 2.84, 5.11], [10.93, 1.24, 1.16], [5.4, 12.34, 9.87], [1.98, 12.39, 8.87], [9.9, 2.16, 8.63], [12.5, 3.06, 5.17], [6.06, 4.24, 4.16], [1.91, 0.13, 0.23], [1.07, 6.34, 8.31], [2.28, 8.43, 7.26], [12.92, 2.68, 1.78], [9.54, 10.69, 4.6], [9.84, 4.57, 12.9], [7.68, 9.31, 3.63], [6.03, 9.72, 1.73], [12.83, 12.39, 4.92], [6.6, 11.62, 6.53]], "Se": [[3.49, 5.66, 13.55], [13.76, 10.99, 8.56], [7.5, 11.7, 8.82], [0.31, 10.56, 0.85], [8.35, 12.66, 5.33], [14.04, 6.98, 13.78], [10.44, 4.91, 0.92], [4.31, 3.12, 7.47], [1.24, 5.12, 10.5], [11.25, 11.62, 3.27], [5.84, 13.38, 11.93], [0.63, 12.3, 3.7], [4.77, 6.43, 9.94], [7.05, 5.46, 5.98], [6.77, 9.64, 12.09], [0.21, 1.66, 3.26], [5.33, 5.48, 2.31], [4.39, 14.12, 8.61], [3.37, 12.63, 13.97], [10.31, 8.82, 0.1], [7.36, 6.67, 13.13], [12.04, 9.72, 11.55], [11.15, 6.06, 11.56], [4.09, 10.44, 9.78], [12.45, 4.52, 3.19], [13.1, 7.12, 8.82], [7.89, 1.85, 6.94], [7.82, 3.01, 3.18], [12.29, 7.95, 2.94], [8.55, 7.08, 3.35], [2.54, 11.59, 6.56], [0.69, 0.14, 7.88], [12.43, 13.61, 0.86], [3.32, 8.85, 14.21], [13.19, 2.74, 9.73], [1.49, 9.19, 11.16]], "Te": [[13.61, 13.56, 11.79], [4.02, 10.82, 3.32], [7.23, 1.12, 0.03], [11.11, 2.19, 12.64], [14.26, 3.35, 13.76], [0.49, 4.21, 6.72], [3.73, 6.73, 5.72], [10.63, 0.91, 4.21], [7.82, 1.48, 10.18], [1.42, 5.65, 2.58], [7.56, 11.82, 1.11], [9.82, 12.66, 12.16], [3.57, 1.96, 1.34], [4.43, 2.52, 11.26], [6.48, 9.08, 6.02], [4.14, 0.3, 4.38], [0.46, 8.58, 5.27], [8.56, 6.98, 9.09], [11.01, 13.87, 8.22], [10.55, 4.69, 6.25], [10.63, 9.27, 6.61]]}}, "density": {"method": "The volume that VASP's r²SCAN+rVV10 gave after the learned potential's quench.", "known_error": "It was about 4% under the measured density in 32 chalcogenide glasses and films.", "g_per_cm3": 4.92}, "thermal_conductivity": {"method": "Calculated by the harmonic theory of Allen and Feldman, in r²SCAN+rVV10 without spin, by our plane-wave PAW DFT code. That relaxed the cell's atoms again at its volume, to 0.003 eV/Å, and found its force constants by perturbation theory, at 300 eV and Γ. They were interpolated to 4×4×4 wavevectors, with the long-ranged forces of the Born charges. A mode's diffusivity sums its couplings to the others by the heat flux, and we gave that sum's delta function a Gaussian's standard deviation of 0.37 meV, which is four spacings of the lower half of the modes. The modes have Bose–Einstein statistics, and the structure is frozen at every temperature. Anharmonicity, the long free paths of sound waves, any electrons' heat and a film's interfaces are left out.", "known_error": "It usually reads low, and it failed its check on changes. For about 35 chalcogenide glasses and films at room temperature, it gave a median of about 0.75 of the measured value, and 0.6 to 1.15 for eight in ten. Most bulk selenides read about 0.7, as did Ge₂Sb₂Te₅, the best-measured film, while one laboratory's films and two Te-rich glasses mostly read high. It followed the changes among bulk Ge–Ga–Se glasses, but among like tellurides it did worse than assuming none. Other temperatures are unchecked, and many such glasses soften or crystallise below 600 K.", "at_300_k_w_per_m_k": 0.174, "along_x_y_and_z_at_300_k_w_per_m_k": [0.178, 0.163, 0.181], "by_temperature_w_per_m_k": {"100 K": 0.157, "150 K": 0.167, "200 K": 0.171, "250 K": 0.173, "300 K": 0.174, "400 K": 0.175, "500 K": 0.175, "600 K": 0.176}}, "dielectric_response": {"method": "Perturbation theory in r²SCAN+rVV10 by our DFT code, on one shifted k-point, with the ions' part from the harmonic modes at Γ. One soft mode can dominate that part in a cell.", "known_error": "These weren't checked against measurements, and defect levels in a quenched cell's gap can inflate them. In 99 chalcogenide cells the electronic constant was a median 6% above that of a method in VASP, and the static one 9%. In this cell, the program warned that the k-points may be too few for this response.", "electronic_dielectric_constant": 13.5, "static_dielectric_constant": 26.3, "mean_born_charges_e": {"Ge": 2.21, "Se": -1.77, "Te": -1.51}}, "run_times": ["r²SCAN+rVV10 relaxation, perturbation theory with a field and Allen–Feldman sums in our DFT code (100 atoms): 1,203 s on 16 vCPUs (AMD EPYC)."]}